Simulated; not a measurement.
{"material": "amorphous Ca₀.₇Zr₀.₃O₁.₃ on 4H-SiC", "family": "amorphous insulators on GaN and silicon carbide", "design": {"channel": "4H-SiC", "host": "Ca", "guest": "Zr", "share": 0.3, "nitrogen": 0}, "what": "one periodic stack of amorphous Ca₀.₇Zr₀.₃O₁.₃ and 4H-SiC(0001), with two interfaces", "formula": "Ca30Zr13C120H24O68Si120", "method": "Quenched from the melt with the learned potential PET-MAD, and partly relaxed in r²SCAN with the channel's inner planes held. The barriers use this stack's line-up, HSE06 edges for the channel, and dielectric-dependent PBE0 edges for the vibrating glass. The channel is two mirrored halves, whose backs are capped with hydrogen and face each other across a gap.", "check_against_measurements": {"summary": "Barriers for holes were compared with 18 photoemission values from three groups, mostly of simple oxides on GaN. A change of insulator within one group's values was 0.63 eV off, against 1.03 eV for predicting no change, but among the metal oxides alone it was hardly better than predicting no change. Barriers for electrons failed the same check (1.6 eV off, no better than no change), and oxynitrides, the interface's own dipole and the other properties are unchecked.", "properties": {"barrier for holes": {"bar": "missed, with an error in a change of 0.63 eV, where 0.5 was allowed and predicting no change gives 1.03", "least_change_taken_as_resolved": "0.65 eV"}}, "failed": {"barrier for electrons": "an error in a change of 1.63 eV, against a bar of 0.50 and 1.60 for predicting no change"}}, "known_limit": "Against 12 measured cases on GaN and SiC, ten of this method's conduction edges were within about 0.8 eV, as often high as low. MgO's was about 3 eV too low, and that of an oxide of Al and Ti 1.5 eV too high. So a change in the barrier for electrons between insulators was no better than predicting none.", "caveats": ["By our own rule, a cell is partly crystallised if its cations' strongest Bragg peak is over half a perfect crystal's. Glassy ones have 0.15 to 0.4 of it, and some lie between.", "The hybrid's gaps of these glasses can miss those of real films by about 2 eV either way. Silica's is 9.9 eV against a measured 8.9 (Afanas'ev and Stesmans, 2000), and MgO's barriers on GaN are 2.3 eV for holes and 0.1 for electrons, against a measured 1.2 and 2.8 (Supardan and colleagues, 2019)."], "quench_ps": 13.8, "partly_crystallised": false, "strongest_bragg_peak_of_the_cations": 0.305, "barriers_ev": {"electrons": 0.049, "holes": 2.394}, "r2scan_gap_at_one_k_point_ev": 1.676, "largest_force_left_ev_angstrom": 0.101, "structure_from_learned_potential": {"lattice_angstrom": [[9.228, 5.328, 0.0], [-9.228, 5.328, 0.0], [0.0, 0.0, 50.938]], "sites_fractional": [["Si", 0.0042, 0.5047, 0.5395], ["Si", 0.1693, 0.8371, 0.5382], ["Si", 0.9939, 0.9997, 0.5395], ["Si", 0.1654, 0.334, 0.5303], ["Si", 0.3357, 0.6728, 0.5382], ["Si", 0.3335, 0.1675, 0.5374], ["Si", 0.494, 0.4946, 0.5397], ["Si", 0.666, 0.8323, 0.5397], ["Si", 0.5004, 0.0039, 0.5382], ["Si", 0.6659, 0.3364, 0.5387], ["Si", 0.8391, 0.6681, 0.539], ["Si", 0.8297, 0.1652, 0.5403], ["C", 0.168, 0.6689, 0.5258], ["C", 0.334, 0.0015, 0.5252], ["C", 0.1641, 0.1657, 0.5255], ["C", 0.3327, 0.5031, 0.5257], ["C", 0.5017, 0.8362, 0.526], ["C", 0.4993, 0.3341, 0.5254], ["C", 0.6662, 0.6639, 0.5273], ["C", 0.8304, 0.0007, 0.5263], ["C", 0.6674, 0.1695, 0.5263], ["C", 0.8364, 0.501, 0.5263], ["C", 0.0015, 0.8369, 0.5262], ["C", 0.9973, 0.3335, 0.5265], ["Si", 0.1666, 0.6674, 0.4888], ["Si", 0.3338, 0.0001, 0.4885], ["Si", 0.1658, 0.1654, 0.4879], ["Si", 0.3343, 0.5015, 0.488], ["Si", 0.5006, 0.8344, 0.4889], ["Si", 0.5007, 0.3338, 0.4888], ["Si", 0.667, 0.666, 0.4896], ["Si", 0.832, 0.9996, 0.4893], ["Si", 0.6665, 0.1667, 0.4891], ["Si", 0.8338, 0.5005, 0.4891], ["Si", 0.9997, 0.8338, 0.489], ["Si", 0.9982, 0.3331, 0.4883], ["C", 0.1667, 0.5, 0.4763], ["C", 0.3333, 0.8333, 0.4763], ["C", 0.1667, 1.0, 0.4763], ["C", 0.3333, 0.3333, 0.4763], ["C", 0.5, 0.6667, 0.4763], ["C", 0.5, 0.1667, 0.4763], ["C", 0.6667, 0.5, 0.4763], ["C", 0.8333, 0.8333, 0.4763], ["C", 0.6667, 1.0, 0.4763], ["C", 0.8333, 0.3333, 0.4763], ["C", 0.0, 0.6667, 0.4763], ["C", 0.0, 0.1667, 0.4763], ["Si", 0.1667, 0.5, 0.4391], ["Si", 0.3333, 0.8333, 0.4391], ["Si", 0.1667, 1.0, 0.4391], ["Si", 0.3333, 0.3333, 0.4391], ["Si", 0.5, 0.6667, 0.4391], ["Si", 0.5, 0.1667, 0.4391], ["Si", 0.6667, 0.5, 0.4391], ["Si", 0.8333, 0.8333, 0.4391], ["Si", 0.6667, 1.0, 0.4391], ["Si", 0.8333, 0.3333, 0.4391], ["Si", 0.0, 0.6667, 0.4391], ["Si", 0.0, 0.1667, 0.4391], ["C", 0.1667, 0.6667, 0.4268], ["C", 0.3333, 0.0, 0.4268], ["C", 0.1667, 0.1667, 0.4268], ["C", 0.3333, 0.5, 0.4268], ["C", 0.5, 0.8333, 0.4268], ["C", 0.5, 0.3333, 0.4268], ["C", 0.6667, 0.6667, 0.4268], ["C", 0.8333, 0.0, 0.4268], ["C", 0.6667, 0.1667, 0.4268], ["C", 0.8333, 0.5, 0.4268], ["C", 0.0, 0.8333, 0.4268], ["C", 0.0, 0.3333, 0.4268], ["Si", 0.1667, 0.6667, 0.3897], ["Si", 0.3333, 0.0, 0.3897], ["Si", 0.1667, 0.1667, 0.3897], ["Si", 0.3333, 0.5, 0.3897], ["Si", 0.5, 0.8333, 0.3897], ["Si", 0.5, 0.3333, 0.3897], ["Si", 0.6667, 0.6667, 0.3897], ["Si", 0.8333, 0.0, 0.3897], ["Si", 0.6667, 0.1667, 0.3897], ["Si", 0.8333, 0.5, 0.3897], ["Si", 0.0, 0.8333, 0.3897], ["Si", 0.0, 0.3333, 0.3897], ["C", 1.0, 0.5, 0.3775], ["C", 0.1667, 0.8333, 0.3775], ["C", 0.0, 0.0, 0.3775], ["C", 0.1667, 0.3333, 0.3775], ["C", 0.3333, 0.6667, 0.3775], ["C", 0.3333, 0.1667, 0.3775], ["C", 0.5, 0.5, 0.3775], ["C", 0.6667, 0.8333, 0.3775], ["C", 0.5, 1.0, 0.3775], ["C", 0.6667, 0.3333, 0.3775], ["C", 0.8333, 0.6667, 0.3775], ["C", 0.8333, 0.1667, 0.3775], ["Si", 1.0, 0.5, 0.3403], ["Si", 0.1667, 0.8333, 0.3403], ["Si", 0.0, 0.0, 0.3403], ["Si", 0.1667, 0.3333, 0.3403], ["Si", 0.3333, 0.6667, 0.3403], ["Si", 0.3333, 0.1667, 0.3403], ["Si", 0.5, 0.5, 0.3403], ["Si", 0.6667, 0.8333, 0.3403], ["Si", 0.5, 1.0, 0.3403], ["Si", 0.6667, 0.3333, 0.3403], ["Si", 0.8333, 0.6667, 0.3403], ["Si", 0.8333, 0.1667, 0.3403], ["C", 0.1667, 0.6667, 0.3279], ["C", 0.3333, 0.0, 0.3279], ["C", 0.1667, 0.1667, 0.3279], ["C", 0.3333, 0.5, 0.3279], ["C", 0.5, 0.8333, 0.3279], ["C", 0.5, 0.3333, 0.3279], ["C", 0.6667, 0.6667, 0.3279], ["C", 0.8333, 0.0, 0.3279], ["C", 0.6667, 0.1667, 0.3279], ["C", 0.8333, 0.5, 0.3279], ["C", 0.0, 0.8333, 0.3279], ["C", 0.0, 0.3333, 0.3279], ["H", 0.1667, 0.6667, 0.3069], ["H", 0.3333, 0.0, 0.3069], ["H", 0.1667, 0.1667, 0.3069], ["H", 0.3333, 0.5, 0.3069], ["H", 0.5, 0.8333, 0.3069], ["H", 0.5, 0.3333, 0.3069], ["H", 0.6667, 0.6667, 0.3069], ["H", 0.8333, 0.0, 0.3069], ["H", 0.6667, 0.1667, 0.3069], ["H", 0.8333, 0.5, 0.3069], ["H", 0.0, 0.8333, 0.3069], ["H", 0.0, 0.3333, 0.3069], ["Si", 0.0071, 0.5043, 0.0009], ["Si", 0.1666, 0.8409, 0.0007], ["Si", 0.0033, 0.0069, 0.9999], ["Si", 0.165, 0.3308, 0.9989], ["Si", 0.3355, 0.6692, 0.0002], ["Si", 0.3427, 0.1697, 0.9987], ["Si", 0.4963, 0.503, 0.9992], ["Si", 0.6755, 0.8349, 0.9985], ["Si", 0.4994, 0.9978, 0.9998], ["Si", 0.6657, 0.3323, 0.9993], ["Si", 0.8276, 0.6574, 0.9991], ["Si", 0.8302, 0.1689, 0.0016], ["C", 0.1702, 0.6734, 0.0126], ["C", 0.3354, 0.0019, 0.0125], ["C", 0.173, 0.1694, 0.0115], ["C", 0.3286, 0.499, 0.0119], ["C", 0.505, 0.8336, 0.0115], ["C", 0.5028, 0.338, 0.0118], ["C", 0.6664, 0.6658, 0.012], ["C", 0.8359, 0.0037, 0.0124], ["C", 0.6629, 0.1661, 0.0126], ["C", 0.8353, 0.4968, 0.012], ["C", 0.9953, 0.8331, 0.0113], ["C", 0.0018, 0.3343, 0.0124], ["Si", 0.1675, 0.6682, 0.0496], ["Si", 0.3338, 0.0005, 0.0494], ["Si", 0.1683, 0.1676, 0.049], ["Si", 0.3322, 0.4994, 0.0492], ["Si", 0.5012, 0.8333, 0.049], ["Si", 0.5005, 0.3343, 0.049], ["Si", 0.6666, 0.6665, 0.049], ["Si", 0.8335, 0.0001, 0.0494], ["Si", 0.6655, 0.1665, 0.0496], ["Si", 0.8332, 0.4992, 0.0493], ["Si", 0.9986, 0.8331, 0.049], ["Si", 0.0008, 0.3336, 0.0495], ["C", 0.1667, 0.5, 0.0617], ["C", 0.3333, 0.8333, 0.0617], ["C", 0.1667, 1.0, 0.0617], ["C", 0.3333, 0.3333, 0.0617], ["C", 0.5, 0.6667, 0.0617], ["C", 0.5, 0.1667, 0.0617], ["C", 0.6667, 0.5, 0.0617], ["C", 0.8333, 0.8333, 0.0617], ["C", 0.6667, 1.0, 0.0617], ["C", 0.8333, 0.3333, 0.0617], ["C", 0.0, 0.6667, 0.0617], ["C", 0.0, 0.1667, 0.0617], ["Si", 0.1667, 0.5, 0.0989], ["Si", 0.3333, 0.8333, 0.0989], ["Si", 0.1667, 1.0, 0.0989], ["Si", 0.3333, 0.3333, 0.0989], ["Si", 0.5, 0.6667, 0.0989], ["Si", 0.5, 0.1667, 0.0989], ["Si", 0.6667, 0.5, 0.0989], ["Si", 0.8333, 0.8333, 0.0989], ["Si", 0.6667, 1.0, 0.0989], ["Si", 0.8333, 0.3333, 0.0989], ["Si", 0.0, 0.6667, 0.0989], ["Si", 0.0, 0.1667, 0.0989], ["C", 0.1667, 0.6667, 0.1112], ["C", 0.3333, 0.0, 0.1112], ["C", 0.1667, 0.1667, 0.1112], ["C", 0.3333, 0.5, 0.1112], ["C", 0.5, 0.8333, 0.1112], ["C", 0.5, 0.3333, 0.1112], ["C", 0.6667, 0.6667, 0.1112], ["C", 0.8333, 0.0, 0.1112], ["C", 0.6667, 0.1667, 0.1112], ["C", 0.8333, 0.5, 0.1112], ["C", 0.0, 0.8333, 0.1112], ["C", 0.0, 0.3333, 0.1112], ["Si", 0.1667, 0.6667, 0.1483], ["Si", 0.3333, 0.0, 0.1483], ["Si", 0.1667, 0.1667, 0.1483], ["Si", 0.3333, 0.5, 0.1483], ["Si", 0.5, 0.8333, 0.1483], ["Si", 0.5, 0.3333, 0.1483], ["Si", 0.6667, 0.6667, 0.1483], ["Si", 0.8333, 0.0, 0.1483], ["Si", 0.6667, 0.1667, 0.1483], ["Si", 0.8333, 0.5, 0.1483], ["Si", 0.0, 0.8333, 0.1483], ["Si", 0.0, 0.3333, 0.1483], ["C", 1.0, 0.5, 0.1605], ["C", 0.1667, 0.8333, 0.1605], ["C", 0.0, 0.0, 0.1605], ["C", 0.1667, 0.3333, 0.1605], ["C", 0.3333, 0.6667, 0.1605], ["C", 0.3333, 0.1667, 0.1605], ["C", 0.5, 0.5, 0.1605], ["C", 0.6667, 0.8333, 0.1605], ["C", 0.5, 1.0, 0.1605], ["C", 0.6667, 0.3333, 0.1605], ["C", 0.8333, 0.6667, 0.1605], ["C", 0.8333, 0.1667, 0.1605], ["Si", 1.0, 0.5, 0.1977], ["Si", 0.1667, 0.8333, 0.1977], ["Si", 0.0, 0.0, 0.1977], ["Si", 0.1667, 0.3333, 0.1977], ["Si", 0.3333, 0.6667, 0.1977], ["Si", 0.3333, 0.1667, 0.1977], ["Si", 0.5, 0.5, 0.1977], ["Si", 0.6667, 0.8333, 0.1977], ["Si", 0.5, 1.0, 0.1977], ["Si", 0.6667, 0.3333, 0.1977], ["Si", 0.8333, 0.6667, 0.1977], ["Si", 0.8333, 0.1667, 0.1977], ["C", 0.1667, 0.6667, 0.2101], ["C", 0.3333, 0.0, 0.2101], ["C", 0.1667, 0.1667, 0.2101], ["C", 0.3333, 0.5, 0.2101], ["C", 0.5, 0.8333, 0.2101], ["C", 0.5, 0.3333, 0.2101], ["C", 0.6667, 0.6667, 0.2101], ["C", 0.8333, 0.0, 0.2101], ["C", 0.6667, 0.1667, 0.2101], ["C", 0.8333, 0.5, 0.2101], ["C", 0.0, 0.8333, 0.2101], ["C", 0.0, 0.3333, 0.2101], ["H", 0.1667, 0.6667, 0.2311], ["H", 0.3333, 0.0, 0.2311], ["H", 0.1667, 0.1667, 0.2311], ["H", 0.3333, 0.5, 0.2311], ["H", 0.5, 0.8333, 0.2311], ["H", 0.5, 0.3333, 0.2311], ["H", 0.6667, 0.6667, 0.2311], ["H", 0.8333, 0.0, 0.2311], ["H", 0.6667, 0.1667, 0.2311], ["H", 0.8333, 0.5, 0.2311], ["H", 0.0, 0.8333, 0.2311], ["H", 0.0, 0.3333, 0.2311], ["O", 0.4435, 0.8481, 0.6725], ["O", 0.3148, 0.7356, 0.9188], ["Ca", 0.8747, 0.0232, 0.6789], ["Ca", 0.6565, 0.6349, 0.5935], ["O", 0.8599, 0.781, 0.6202], ["Ca", 0.7703, 0.1914, 0.8857], ["O", 0.6478, 0.4937, 0.8593], ["Zr", 0.2223, 0.0194, 0.6513], ["O", 0.9346, 0.5501, 0.8468], ["O", 0.7656, 0.7457, 0.9074], ["Zr", 0.8399, 0.6682, 0.6528], ["Ca", 0.6474, 0.5653, 0.7103], ["O", 0.1319, 0.1268, 0.6704], ["O", 0.0154, 0.5037, 0.5714], ["O", 0.3918, 0.3731, 0.9159], ["O", 0.0332, 0.5192, 0.9687], ["O", 0.8318, 0.1747, 0.5721], ["O", 0.7344, 0.4672, 0.6755], ["O", 0.6646, 0.8281, 0.5714], ["Ca", 0.4482, 0.991, 0.7062], ["O", 0.3023, 0.8783, 0.8488], ["O", 0.4776, 0.5084, 0.9678], ["O", 0.3323, 0.6737, 0.9678], ["O", 0.9244, 0.5627, 0.6281], ["O", 0.0734, 0.8146, 0.6676], ["Ca", 0.8298, 0.3553, 0.5965], ["O", 0.6521, 0.0715, 0.922], ["Ca", 0.3245, 0.2163, 0.7089], ["Ca", 0.4944, 0.0213, 0.8287], ["Ca", 0.5329, 0.6941, 0.6545], ["O", 0.0062, 0.8489, 0.8679], ["O", 0.3665, 0.1681, 0.9671], ["O", 0.4143, 0.414, 0.6792], ["Ca", 0.8608, 0.4249, 0.9397], ["O", 0.5549, 0.8651, 0.6216], ["O", 0.6908, 0.1358, 0.691], ["O", 0.8579, 0.6167, 0.7292], ["Ca", 0.8068, 0.9962, 0.6007], ["Ca", 0.1968, 0.6656, 0.6574], ["Zr", 0.7365, 0.4241, 0.8343], ["O", 0.2447, 0.9866, 0.7314], ["Zr", 0.5311, 0.3503, 0.6546], ["Ca", 0.7525, 0.0743, 0.7374], ["O", 0.6183, 0.544, 0.6362], ["Ca", 0.491, 0.3018, 0.8839], ["Ca", 0.2411, 0.8598, 0.8892], ["O", 0.0923, 0.2891, 0.6199], ["O", 0.4669, 0.4816, 0.5708], ["Ca", 0.3078, 0.4931, 0.9378], ["Zr", 0.8864, 0.9232, 0.8854], ["Ca", 0.9097, 0.8252, 0.9444], ["Zr", 0.5374, 0.1507, 0.9385], ["Zr", 0.2052, 0.3502, 0.6536], ["Zr", 0.1705, 0.7017, 0.9465], ["Ca", 0.5422, 0.8498, 0.94], ["Ca", 0.1671, 0.1565, 0.5967], ["Ca", 0.591, 0.2727, 0.7678], ["O", 0.176, 0.8347, 0.5702], ["Ca", 0.6147, 0.5019, 0.9378], ["O", 0.6987, 0.84, 0.9668], ["Ca", 0.9203, 0.5483, 0.7665], ["O", 0.3449, 0.2427, 0.6315], ["O", 0.4973, 0.9952, 0.9675], ["O", 0.4115, 0.1277, 0.6749], ["Zr", 0.3944, 0.8471, 0.598], ["O", 0.8595, 0.6704, 0.5712], ["O", 0.6627, 0.3403, 0.5706], ["O", 0.7563, 0.7584, 0.678], ["O", 0.7315, 0.4507, 0.7958], ["O", 0.4139, 0.0758, 0.7914], ["O", 0.0116, 0.0282, 0.9678], ["Ca", 0.0943, 0.7717, 0.8289], ["O", 0.1334, 0.9537, 0.6163], ["O", 0.0142, 0.6679, 0.9207], ["O", 0.8931, 0.9941, 0.7209], ["O", 0.3436, 0.6817, 0.5703], ["O", 0.3717, 0.0777, 0.9122], ["O", 0.1377, 0.7577, 0.7823], ["O", 0.3972, 0.9932, 0.6263], ["O", 0.6401, 0.223, 0.8509], ["O", 0.4877, 0.947, 0.7475], ["O", 0.9982, 0.048, 0.9167], ["O", 0.9885, 0.0077, 0.571], ["Zr", 0.5742, 0.0315, 0.6501], ["O", 0.3224, 0.1649, 0.5686], ["Ca", 0.2376, 0.1536, 0.9337], ["Ca", 0.7582, 0.3631, 0.7133], ["O", 0.1976, 0.7117, 0.6139], ["O", 0.1629, 0.8523, 0.968], ["O", 0.8011, 0.2977, 0.7512], ["O", 0.8267, 0.1812, 0.9695], ["O", 0.6612, 0.3241, 0.9668], ["Ca", 0.1958, 0.504, 0.5981], ["Ca", 0.856, 0.3323, 0.6571], ["Ca", 0.4804, 0.1892, 0.5973], ["O", 0.8131, 0.6292, 0.9674], ["O", 0.4932, 0.0075, 0.5707], ["O", 0.0804, 0.413, 0.6721], ["O", 0.5409, 0.3345, 0.7279], ["O", 0.6658, 0.3424, 0.9135], ["Ca", 0.8579, 0.6161, 0.8844], ["O", 0.3157, 0.551, 0.6385], ["Zr", 0.9589, 0.1747, 0.9438], ["O", 0.9706, 0.3154, 0.9186], ["Ca", 0.9941, 0.8523, 0.7163], ["Zr", 0.0262, 0.7491, 0.6003], ["Zr", 0.3077, 0.9267, 0.7645], ["O", 0.7954, 0.0155, 0.8681], ["O", 0.7845, 0.0942, 0.6428], ["O", 0.6398, 0.2532, 0.6343], ["O", 0.1477, 0.3162, 0.9654]]}, "structure_after_r2scan": {"lattice_angstrom": [[9.228, 5.328, 0.0], [-9.228, 5.328, 0.0], [0.0, 0.0, 50.938]], "sites_fractional": [["Si", 0.0033, 0.5031, 0.5393], ["Si", 0.1686, 0.8346, 0.5381], ["Si", 0.9928, 0.9969, 0.5392], ["Si", 0.1654, 0.3319, 0.5302], ["Si", 0.3345, 0.6699, 0.5376], ["Si", 0.3337, 0.1656, 0.5373], ["Si", 0.4926, 0.4925, 0.5395], ["Si", 0.6651, 0.8299, 0.5396], ["Si", 0.4996, 0.0009, 0.5381], ["Si", 0.6649, 0.3342, 0.5388], ["Si", 0.8384, 0.6655, 0.5387], ["Si", 0.8293, 0.1632, 0.5399], ["C", 0.1671, 0.667, 0.5256], ["C", 0.3335, 0.9995, 0.5253], ["C", 0.1638, 0.1636, 0.5256], ["C", 0.3321, 0.5011, 0.5253], ["C", 0.5011, 0.8341, 0.5259], ["C", 0.4988, 0.3325, 0.5254], ["C", 0.6657, 0.6621, 0.5274], ["C", 0.8296, 0.9985, 0.5262], ["C", 0.6664, 0.1673, 0.5264], ["C", 0.8351, 0.4986, 0.5262], ["C", 0.0009, 0.8346, 0.5262], ["C", 0.9974, 0.3322, 0.5265], ["Si", 0.1664, 0.6671, 0.4888], ["Si", 0.3338, 0.9997, 0.4886], ["Si", 0.1658, 0.1652, 0.4879], ["Si", 0.3339, 0.5009, 0.4878], ["Si", 0.5005, 0.8342, 0.4889], ["Si", 0.5008, 0.3335, 0.4888], ["Si", 0.6669, 0.6655, 0.4896], ["Si", 0.8317, 0.9991, 0.4892], ["Si", 0.6662, 0.1662, 0.4892], ["Si", 0.8337, 0.5, 0.4891], ["Si", 0.9996, 0.8333, 0.4891], ["Si", 0.9985, 0.333, 0.4883], ["C", 0.1667, 0.5, 0.4763], ["C", 0.3333, 0.8333, 0.4763], ["C", 0.1667, 1.0, 0.4763], ["C", 0.3333, 0.3333, 0.4763], ["C", 0.5, 0.6667, 0.4763], ["C", 0.5, 0.1667, 0.4763], ["C", 0.6667, 0.5, 0.4763], ["C", 0.8333, 0.8333, 0.4763], ["C", 0.6667, 1.0, 0.4763], ["C", 0.8333, 0.3333, 0.4763], ["C", 0.0, 0.6667, 0.4763], ["C", 0.0, 0.1667, 0.4763], ["Si", 0.1667, 0.5, 0.4391], ["Si", 0.3333, 0.8333, 0.4391], ["Si", 0.1667, 1.0, 0.4391], ["Si", 0.3333, 0.3333, 0.4391], ["Si", 0.5, 0.6667, 0.4391], ["Si", 0.5, 0.1667, 0.4391], ["Si", 0.6667, 0.5, 0.4391], ["Si", 0.8333, 0.8333, 0.4391], ["Si", 0.6667, 1.0, 0.4391], ["Si", 0.8333, 0.3333, 0.4391], ["Si", 0.0, 0.6667, 0.4391], ["Si", 0.0, 0.1667, 0.4391], ["C", 0.1667, 0.6667, 0.4268], ["C", 0.3333, 0.0, 0.4268], ["C", 0.1667, 0.1667, 0.4268], ["C", 0.3333, 0.5, 0.4268], ["C", 0.5, 0.8333, 0.4268], ["C", 0.5, 0.3333, 0.4268], ["C", 0.6667, 0.6667, 0.4268], ["C", 0.8333, 0.0, 0.4268], ["C", 0.6667, 0.1667, 0.4268], ["C", 0.8333, 0.5, 0.4268], ["C", 0.0, 0.8333, 0.4268], ["C", 0.0, 0.3333, 0.4268], ["Si", 0.1667, 0.6667, 0.3897], ["Si", 0.3333, 0.0, 0.3897], ["Si", 0.1667, 0.1667, 0.3897], ["Si", 0.3333, 0.5, 0.3897], ["Si", 0.5, 0.8333, 0.3897], ["Si", 0.5, 0.3333, 0.3897], ["Si", 0.6667, 0.6667, 0.3897], ["Si", 0.8333, 0.0, 0.3897], ["Si", 0.6667, 0.1667, 0.3897], ["Si", 0.8333, 0.5, 0.3897], ["Si", 0.0, 0.8333, 0.3897], ["Si", 0.0, 0.3333, 0.3897], ["C", 1.0, 0.5, 0.3775], ["C", 0.1667, 0.8333, 0.3775], ["C", 0.0, 0.0, 0.3775], ["C", 0.1667, 0.3333, 0.3775], ["C", 0.3333, 0.6667, 0.3775], ["C", 0.3333, 0.1667, 0.3775], ["C", 0.5, 0.5, 0.3775], ["C", 0.6667, 0.8333, 0.3775], ["C", 0.5, 1.0, 0.3775], ["C", 0.6667, 0.3333, 0.3775], ["C", 0.8333, 0.6667, 0.3775], ["C", 0.8333, 0.1667, 0.3775], ["Si", 1.0, 0.5, 0.3403], ["Si", 0.1667, 0.8333, 0.3403], ["Si", 0.0, 0.0, 0.3403], ["Si", 0.1667, 0.3333, 0.3403], ["Si", 0.3333, 0.6667, 0.3403], ["Si", 0.3333, 0.1667, 0.3403], ["Si", 0.5, 0.5, 0.3403], ["Si", 0.6667, 0.8333, 0.3403], ["Si", 0.5, 1.0, 0.3403], ["Si", 0.6667, 0.3333, 0.3403], ["Si", 0.8333, 0.6667, 0.3403], ["Si", 0.8333, 0.1667, 0.3403], ["C", 0.1667, 0.6667, 0.3279], ["C", 0.3333, 0.0, 0.3279], ["C", 0.1667, 0.1667, 0.3279], ["C", 0.3333, 0.5, 0.3279], ["C", 0.5, 0.8333, 0.3279], ["C", 0.5, 0.3333, 0.3279], ["C", 0.6667, 0.6667, 0.3279], ["C", 0.8333, 0.0, 0.3279], ["C", 0.6667, 0.1667, 0.3279], ["C", 0.8333, 0.5, 0.3279], ["C", 0.0, 0.8333, 0.3279], ["C", 0.0, 0.3333, 0.3279], ["H", 0.1667, 0.6667, 0.3069], ["H", 0.3333, 0.0, 0.3069], ["H", 0.1667, 0.1667, 0.3069], ["H", 0.3333, 0.5, 0.3069], ["H", 0.5, 0.8333, 0.3069], ["H", 0.5, 0.3333, 0.3069], ["H", 0.6667, 0.6667, 0.3069], ["H", 0.8333, 0.0, 0.3069], ["H", 0.6667, 0.1667, 0.3069], ["H", 0.8333, 0.5, 0.3069], ["H", 0.0, 0.8333, 0.3069], ["H", 0.0, 0.3333, 0.3069], ["Si", 0.0059, 0.5028, 0.001], ["Si", 0.1654, 0.8392, 0.0007], ["Si", 0.0024, 0.0047, 0.0001], ["Si", 0.1636, 0.3287, 0.999], ["Si", 0.3352, 0.6682, 0.0004], ["Si", 0.3415, 0.1684, 0.9988], ["Si", 0.4961, 0.5023, 0.9992], ["Si", 0.6748, 0.8351, 0.9985], ["Si", 0.4986, 0.9972, 0.0001], ["Si", 0.6651, 0.332, 0.9995], ["Si", 0.8267, 0.6573, 0.9995], ["Si", 0.83, 0.1688, 0.0017], ["C", 0.1694, 0.6722, 0.0125], ["C", 0.3341, 0.0005, 0.0125], ["C", 0.1722, 0.168, 0.0115], ["C", 0.328, 0.4978, 0.0119], ["C", 0.5043, 0.8332, 0.0116], ["C", 0.5019, 0.3371, 0.0118], ["C", 0.6656, 0.6657, 0.012], ["C", 0.8357, 0.0037, 0.0124], ["C", 0.6627, 0.1656, 0.0127], ["C", 0.8347, 0.4964, 0.0121], ["C", 0.995, 0.8321, 0.0115], ["C", 0.0013, 0.3336, 0.0124], ["Si", 0.1673, 0.668, 0.0496], ["Si", 0.3335, 0.0002, 0.0494], ["Si", 0.1683, 0.1674, 0.049], ["Si", 0.332, 0.499, 0.0492], ["Si", 0.5012, 0.8333, 0.049], ["Si", 0.5004, 0.3341, 0.049], ["Si", 0.6663, 0.6664, 0.049], ["Si", 0.8334, 0.0001, 0.0494], ["Si", 0.6655, 0.1664, 0.0496], ["Si", 0.8331, 0.499, 0.0493], ["Si", 0.9985, 0.8329, 0.0491], ["Si", 0.0007, 0.3334, 0.0495], ["C", 0.1667, 0.5, 0.0617], ["C", 0.3333, 0.8333, 0.0617], ["C", 0.1667, 1.0, 0.0617], ["C", 0.3333, 0.3333, 0.0617], ["C", 0.5, 0.6667, 0.0617], ["C", 0.5, 0.1667, 0.0617], ["C", 0.6667, 0.5, 0.0617], ["C", 0.8333, 0.8333, 0.0617], ["C", 0.6667, 1.0, 0.0617], ["C", 0.8333, 0.3333, 0.0617], ["C", 0.0, 0.6667, 0.0617], ["C", 0.0, 0.1667, 0.0617], ["Si", 0.1667, 0.5, 0.0989], ["Si", 0.3333, 0.8333, 0.0989], ["Si", 0.1667, 1.0, 0.0989], ["Si", 0.3333, 0.3333, 0.0989], ["Si", 0.5, 0.6667, 0.0989], ["Si", 0.5, 0.1667, 0.0989], ["Si", 0.6667, 0.5, 0.0989], ["Si", 0.8333, 0.8333, 0.0989], ["Si", 0.6667, 1.0, 0.0989], ["Si", 0.8333, 0.3333, 0.0989], ["Si", 0.0, 0.6667, 0.0989], ["Si", 0.0, 0.1667, 0.0989], ["C", 0.1667, 0.6667, 0.1112], ["C", 0.3333, 0.0, 0.1112], ["C", 0.1667, 0.1667, 0.1112], ["C", 0.3333, 0.5, 0.1112], ["C", 0.5, 0.8333, 0.1112], ["C", 0.5, 0.3333, 0.1112], ["C", 0.6667, 0.6667, 0.1112], ["C", 0.8333, 0.0, 0.1112], ["C", 0.6667, 0.1667, 0.1112], ["C", 0.8333, 0.5, 0.1112], ["C", 0.0, 0.8333, 0.1112], ["C", 0.0, 0.3333, 0.1112], ["Si", 0.1667, 0.6667, 0.1483], ["Si", 0.3333, 0.0, 0.1483], ["Si", 0.1667, 0.1667, 0.1483], ["Si", 0.3333, 0.5, 0.1483], ["Si", 0.5, 0.8333, 0.1483], ["Si", 0.5, 0.3333, 0.1483], ["Si", 0.6667, 0.6667, 0.1483], ["Si", 0.8333, 0.0, 0.1483], ["Si", 0.6667, 0.1667, 0.1483], ["Si", 0.8333, 0.5, 0.1483], ["Si", 0.0, 0.8333, 0.1483], ["Si", 0.0, 0.3333, 0.1483], ["C", 1.0, 0.5, 0.1605], ["C", 0.1667, 0.8333, 0.1605], ["C", 0.0, 0.0, 0.1605], ["C", 0.1667, 0.3333, 0.1605], ["C", 0.3333, 0.6667, 0.1605], ["C", 0.3333, 0.1667, 0.1605], ["C", 0.5, 0.5, 0.1605], ["C", 0.6667, 0.8333, 0.1605], ["C", 0.5, 1.0, 0.1605], ["C", 0.6667, 0.3333, 0.1605], ["C", 0.8333, 0.6667, 0.1605], ["C", 0.8333, 0.1667, 0.1605], ["Si", 1.0, 0.5, 0.1977], ["Si", 0.1667, 0.8333, 0.1977], ["Si", 0.0, 0.0, 0.1977], ["Si", 0.1667, 0.3333, 0.1977], ["Si", 0.3333, 0.6667, 0.1977], ["Si", 0.3333, 0.1667, 0.1977], ["Si", 0.5, 0.5, 0.1977], ["Si", 0.6667, 0.8333, 0.1977], ["Si", 0.5, 1.0, 0.1977], ["Si", 0.6667, 0.3333, 0.1977], ["Si", 0.8333, 0.6667, 0.1977], ["Si", 0.8333, 0.1667, 0.1977], ["C", 0.1667, 0.6667, 0.2101], ["C", 0.3333, 0.0, 0.2101], ["C", 0.1667, 0.1667, 0.2101], ["C", 0.3333, 0.5, 0.2101], ["C", 0.5, 0.8333, 0.2101], ["C", 0.5, 0.3333, 0.2101], ["C", 0.6667, 0.6667, 0.2101], ["C", 0.8333, 0.0, 0.2101], ["C", 0.6667, 0.1667, 0.2101], ["C", 0.8333, 0.5, 0.2101], ["C", 0.0, 0.8333, 0.2101], ["C", 0.0, 0.3333, 0.2101], ["H", 0.1667, 0.6667, 0.2311], ["H", 0.3333, 0.0, 0.2311], ["H", 0.1667, 0.1667, 0.2311], ["H", 0.3333, 0.5, 0.2311], ["H", 0.5, 0.8333, 0.2311], ["H", 0.5, 0.3333, 0.2311], ["H", 0.6667, 0.6667, 0.2311], ["H", 0.8333, 0.0, 0.2311], ["H", 0.6667, 0.1667, 0.2311], ["H", 0.8333, 0.5, 0.2311], ["H", 0.0, 0.8333, 0.2311], ["H", 0.0, 0.3333, 0.2311], ["O", 0.4372, 0.8261, 0.6717], ["O", 0.3133, 0.7323, 0.919], ["Ca", 0.8723, 0.0012, 0.6783], ["Ca", 0.6552, 0.6278, 0.5931], ["O", 0.8601, 0.7592, 0.6201], ["Ca", 0.7675, 0.1768, 0.8861], ["O", 0.6446, 0.4794, 0.8585], ["Zr", 0.2198, 0.0002, 0.6509], ["O", 0.9304, 0.5303, 0.8474], ["O", 0.766, 0.7276, 0.9085], ["Zr", 0.8373, 0.646, 0.6523], ["Ca", 0.6408, 0.5449, 0.7097], ["O", 0.1293, 0.1078, 0.6702], ["O", 0.0138, 0.5031, 0.5714], ["O", 0.393, 0.3721, 0.9164], ["O", 0.0313, 0.5154, 0.9688], ["O", 0.8326, 0.1721, 0.5718], ["O", 0.7297, 0.4449, 0.6756], ["O", 0.6625, 0.8238, 0.5713], ["Ca", 0.436, 0.9626, 0.7055], ["O", 0.2941, 0.8639, 0.8492], ["O", 0.4777, 0.5063, 0.9677], ["O", 0.3323, 0.6724, 0.968], ["O", 0.9263, 0.5426, 0.6288], ["O", 0.0723, 0.7959, 0.6674], ["Ca", 0.8292, 0.3481, 0.596], ["O", 0.6477, 0.0716, 0.9228], ["Ca", 0.3167, 0.195, 0.7082], ["Ca", 0.4854, 0.0044, 0.8292], ["Ca", 0.5294, 0.6758, 0.654], ["O", 0.9987, 0.83, 0.8678], ["O", 0.365, 0.166, 0.967], ["O", 0.4116, 0.3956, 0.6788], ["Ca", 0.8594, 0.4051, 0.9401], ["O", 0.5529, 0.8494, 0.6213], ["O", 0.679, 0.1105, 0.6915], ["O", 0.8496, 0.5933, 0.7292], ["Ca", 0.807, 0.9935, 0.5997], ["Ca", 0.1908, 0.6436, 0.6561], ["Zr", 0.7333, 0.4066, 0.8345], ["O", 0.2367, 0.9639, 0.7313], ["Zr", 0.5281, 0.3314, 0.6543], ["Ca", 0.7411, 0.0489, 0.7366], ["O", 0.6172, 0.5236, 0.6355], ["Ca", 0.4876, 0.299, 0.885], ["Ca", 0.2376, 0.8532, 0.89], ["O", 0.0899, 0.2724, 0.6191], ["O", 0.4631, 0.4796, 0.5706], ["Ca", 0.3076, 0.4889, 0.9387], ["Zr", 0.8803, 0.9034, 0.886], ["Ca", 0.9281, 0.8192, 0.9441], ["Zr", 0.5327, 0.151, 0.9395], ["Zr", 0.2037, 0.3315, 0.6527], ["Zr", 0.1701, 0.6966, 0.9471], ["Ca", 0.5384, 0.8495, 0.9407], ["Ca", 0.1644, 0.1378, 0.5966], ["Ca", 0.5818, 0.2555, 0.7682], ["O", 0.1758, 0.8303, 0.5701], ["Ca", 0.6221, 0.5088, 0.9382], ["O", 0.6972, 0.844, 0.9668], ["Ca", 0.9135, 0.5256, 0.7661], ["O", 0.3415, 0.2241, 0.6314], ["O", 0.4957, 0.9948, 0.9677], ["O", 0.4083, 0.108, 0.6749], ["Zr", 0.3954, 0.8363, 0.5974], ["O", 0.8583, 0.6651, 0.5709], ["O", 0.6617, 0.3373, 0.5707], ["O", 0.7548, 0.7372, 0.6778], ["O", 0.7288, 0.4323, 0.7957], ["O", 0.4088, 0.0541, 0.7906], ["O", 0.01, 0.0212, 0.9679], ["Ca", 0.0873, 0.7515, 0.8299], ["O", 0.1301, 0.9353, 0.6161], ["O", 0.0153, 0.6634, 0.9209], ["O", 0.883, 0.9702, 0.7206], ["O", 0.3412, 0.6735, 0.5697], ["O", 0.369, 0.0774, 0.9122], ["O", 0.1316, 0.7351, 0.7819], ["O", 0.3954, 0.9792, 0.626], ["O", 0.6389, 0.206, 0.8504], ["O", 0.4748, 0.9151, 0.7467], ["O", 0.9955, 0.0321, 0.9165], ["O", 0.9858, 0.0025, 0.5707], ["Zr", 0.5702, 0.0133, 0.6502], ["O", 0.3245, 0.1621, 0.5686], ["Ca", 0.2364, 0.1545, 0.9339], ["Ca", 0.7434, 0.3357, 0.7134], ["O", 0.1983, 0.6967, 0.6131], ["O", 0.1585, 0.8473, 0.9679], ["O", 0.7863, 0.2712, 0.7513], ["O", 0.8283, 0.1838, 0.9694], ["O", 0.6606, 0.3235, 0.9669], ["Ca", 0.199, 0.4899, 0.5968], ["Ca", 0.8543, 0.3143, 0.6569], ["Ca", 0.4809, 0.1792, 0.5969], ["O", 0.8131, 0.6307, 0.9679], ["O", 0.4936, 0.0009, 0.5707], ["O", 0.0798, 0.3932, 0.6715], ["O", 0.5313, 0.3144, 0.728], ["O", 0.6683, 0.3451, 0.9134], ["Ca", 0.8525, 0.5953, 0.8853], ["O", 0.3142, 0.5322, 0.6375], ["Zr", 0.9535, 0.1587, 0.9446], ["O", 0.9675, 0.2966, 0.9184], ["Ca", 0.9846, 0.8286, 0.7157], ["Zr", 0.0256, 0.7316, 0.5995], ["Zr", 0.3005, 0.9032, 0.7641], ["O", 0.7853, 0.9948, 0.8696], ["O", 0.7807, 0.0764, 0.6433], ["O", 0.638, 0.2357, 0.6342], ["O", 0.1438, 0.3095, 0.9655]]}, "definitions": "The barrier for holes is the channel's valence edge less the insulator's, and that for electrons is the insulator's conduction edge less the channel's. By our own rule, the glass's valence edge passes over one filled level for every 20 anions, which in oxides usually puts it 0.2 to 0.7 eV under the highest, and with nitrogen can put it further. Its conduction edge passes over up to as many empty levels that are spread over fewer than ten atoms.", "run_times": ["r²SCAN and HSE06 on the channel's crystal (8 atoms): 8 s on 16 vCPUs (Intel Xeon).", "melt, quench and vibrations of the glass with PET-MAD, 6 runs (108 atoms): 2,008 to 2,227 s each on 4 vCPUs (AMD EPYC).", "r²SCAN relaxation of the glass in the DFT code, 6 runs (108 atoms): 171 to 905 s each on 16 vCPUs (Intel Xeon).", "levels of the glass in the DFT code, once with HSE06 and twice with dielectric-dependent PBE0, 6 runs (108 atoms): 386 to 726 s each on 16 vCPUs (Intel Xeon).", "melt and quench of the insulator on the channel with PET-MAD, 10 runs (279 atoms): 789 to 1,570 s each on 16 vCPUs (AMD EPYC, Intel Xeon).", "r²SCAN relaxation of the stack in the DFT code, 10 runs (375 atoms): 189 to 492 s each on 16 vCPUs (Intel Xeon)."]}